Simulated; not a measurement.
{"formula": "Y5ZrBi6", "space_group": "C2/m", "property": "optical response and colour of a metal", "method": {"name": "r²SCAN+rVV10", "program": "dft", "known_error": "In our tests on 21 metals, its reflectance near 633 nm missed the measured one by 4 percentage points in the median, but by 19 to 28 in copper, TiN and AuAl₂, and in an earlier test by 38 in VN."}, "notes": ["The spectrum is that of independent particles, without local fields or spin–orbit coupling. The free electrons' damping isn't calculated, but taken as 0.1 eV. The transitions between bands are smeared by 0.1 eV, and their lifetimes, which would smooth peaks and dips, are left out.", "A reflectance is a flat surface's at normal incidence, and the colour is that of its mirror reflection in daylight. They and ε are means over polarisations. The film is free-standing and has that mean ε, and the sunlight is AM1.5G. The sphere is far smaller than the wavelength, and a value for a range is a mean over photon energy.", "The lowest plasmon is taken as the first energy at which ε₁ rises through zero with an ε₂ under 2, or under 5 if that zero is sharp. The strongest peak of energy loss can lie far higher. Over 8 eV ε₁ often grazes zero, so the plasmon can be many eV wide, and another zero could have counted. Its energy hasn't been tested against measurement."], "values": {"unscreened_plasma_energy_of_free_electrons_eV": 2.87, "least_unscreened_plasma_energy_over_polarisations_eV": 2.76, "polarisation_of_plasmon_and_onset": "none, as they are those of the mean ε", "lowest_plasmon_eV": 15.15, "interband_onset_eV": null, "reflectance_percent": {"450 nm": 43, "550 nm": 43, "633 nm": 44, "650 nm": 44}, "permittivity_at_633_nm": {"ε1": 10, "ε2": 15}, "interband_ε2": {"0.5 eV": 6.9, "0.75 eV": 8.5, "1 eV": 9.4, "1.25 eV": 9.9, "1.5 eV": 12, "2 eV": 15, "3 eV": 13, "5 eV": 9.1}, "colour_CIELAB": {"L*": 72, "a*": 1, "b*": 0, "C*": 1}, "sunlight_absorbed_by_an_opaque_piece_percent": 58, "daylight_through_a_10_nm_film_percent": 29, "width_of_hyperbolic_range_eV": 0.0, "absorption_of_a_small_sphere_in_water_um2_per_um3": {"400 to 700 nm": 12, "700 to 1350 nm": 4.6}, "mean_interband_ε2_from_800_to_2500_nm": 9.3}, "structure": {"cell": {"a": 7.621, "b": 13.21, "c": 7.627, "beta": 109.47}, "sites": [["Y", "2a", 0, 0, 0], ["Y", "4g", 0, 0.3296, 0], ["Y", "4h", 0, 0.1654, 0.5], ["Zr", "2d", 0, 0.5, 0.5], ["Bi", "4i", 0.2582, 0, 0.7478], ["Bi", "8j", 0.2436, 0.3372, 0.7439]], "relaxed_in": "r²SCAN+rVV10", "starting_structure": "a calculated one from the Alexandria database"}, "ground_state": {"method": "r²SCAN+rVV10", "program": "dft", "energy_above_hull_meV_per_atom": 35, "magnetic_order": "none"}, "notes_on_the_results": {"notes": ["The free electrons' plasma energy is 2.87 eV (3.0 at 40° from a, 2.8 at 20° from c and 2.8 along b). The mean ε₁ first rises through zero at 0.67 eV, but with an ε₂ of 10 that is too damped to count as a plasmon. The lowest zero that is sharp, or has little loss, is the plasmon at 15.15 eV.", "Up to 8 eV, the mean ε₂ of the transitions between bands has a local peak of 15 at 2.0 eV. It is already over 1 at 0.3 eV, the lowest energy that is looked at, so no onset is given. A clear window, in which it stays under 1 just above the plasmon, is looked for only where the plasmon lies under 5 eV.", "Between 0.5 and 5 eV, a small sphere of it in water absorbs with its most prominent peak at 0.64 eV, where its cross-section for each volume is 6.3 μm² per μm³ and ε is −3.5 + 11i for the polarisation that absorbs most. By 5 eV that cross-section has risen further, to 58. The sphere's plasmon needs ε₁ near −3.5 and a small ε₂.", "From 4.35 eV to 4.48 eV, ε₁ is negative for one polarisation and positive for another. But to count as hyperbolic it has to be larger in size than ε₂ in both, and no such range is 0.05 eV wide. Within that stretch it comes nearest at 4.40 eV, where ε is −0.29 + 12i at 36° from c and 0.28 + 12i along b."]}, "run_times": {"this_property": ["r²SCAN+rVV10 single point with independent-particle optics (12 atoms, 192 k-points, 48-point k-mesh for the optics, 209 bands, k·p interpolation between the k-points): 62 s on 16 vCPUs (Intel Xeon)."]}}